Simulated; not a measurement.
{"formula": "RbYZnSe3", "space_group": "Cmcm", "property": "spin–orbit splittings at the band edges", "method": {"name": "r²SCAN with spin–orbit coupling", "program": "dft", "known_error": "In our tests on 11 semiconductors with no atom heavier than tellurium, r²SCAN's split-off energies were typically 5% under the measured ones (in Carrier and Wei, arXiv:cond-mat/0403409), while its gaps are usually too narrow, and its spin splittings have had only one test against measurement (Sakano et al., arXiv:1205.3005)."}, "notes": ["The bands, and so the gap, were made self-consistent with spin–orbit coupling, with no atom moved.", "The crystal has an inversion, which with time reversal keeps every level twofold, so no band's spins are split.", "Coordinates of k are in the reciprocal axes of the conventional cell.", "The remaining notes are on the crystal's structure and ground state.", "The gap in r²SCAN+rVV10 is typically 20 to 30% too narrow, by our tests."], "caution": "Some of these results are doubtful; see the notes after them.", "structure": {"cell": {"a": 4.117, "b": 15.002, "c": 10.884}, "sites": [["Rb", "4c", 0, 0.2565, 0.25], ["Y", "4a", 0, 0, 0], ["Zn", "4c", 0, 0.5398, 0.25], ["Se", "4c", 0, 0.9399, 0.25], ["Se", "8f", 0, 0.3749, 0.5609]], "relaxed_in": "r²SCAN+rVV10", "starting_structure": "a calculated one from the Alexandria database"}, "values": {"r²SCAN_gap_without_the_coupling_eV": 2.58, "r²SCAN_gap_with_the_coupling_eV": 2.49, "valence_top_at": "Γ", "conduction_bottom_at": "zone-boundary point k = (0, 1, 0)", "valence_spin_splitting_meV": 0, "valence_spin_splitting_coefficient_α_eV_Å": 0, "conduction_spin_splitting_meV": 0, "conduction_spin_splitting_coefficient_α_eV_Å": 0}, "ground_state": {"method": "r²SCAN+rVV10", "program": "dft", "energy_above_hull_meV_per_atom": 0, "magnetic_order": "none"}, "notes_on_the_results": {"notes": ["Without the coupling, the valence edge at Γ has three levels within 218 meV. With it, the second pair of levels there lies 155 meV lower than the first, and the third 270 meV lower. The closest fit to one threefold level has a split-off energy of 132 meV. That doesn't count as a value, since without the coupling another level lies only 17 meV beyond them, and may be among those pairs.", "Without the coupling, the conduction edge isn't a threefold level that lies clear of the other bands, so it gets no split-off energy."]}, "run_times": {"this_property": ["r²SCAN single point, 2 runs (12 atoms): 12 s (48 k-points) and 14 s (120 k-points) on 4 vCPUs (AMD EPYC).", "r²SCAN single point with band energies (12 atoms, 48 k-points, bands at 52 k-points): 11 s on 16 vCPUs (AMD EPYC).", "r²SCAN single point with band energies (12 atoms, 48 k-points, bands at 8 k-points): 10 s on 4 vCPUs (AMD EPYC).", "r²SCAN+SOC single point with band energies (12 atoms, 48 k-points, with a search for the band edges over many further k-points): 16 s on 16 vCPUs (AMD EPYC).", "Together these used 9.6 vCPU-minutes."]}}